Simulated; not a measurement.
{"material": "GaAs/Hg₀.₁₂₅Zn₀.₁₂₅Mg₀.₇₅S on GaAs(110)", "family": "junctions between semiconductors of different families", "design": {"substrate": "GaAs", "face": "110", "first": "GaAs", "second": "Hg0.125Zn0.125Mg0.75S"}, "junction": "GaAs/Hg₀.₁₂₅Zn₀.₁₂₅Mg₀.₇₅S on GaAs(110)", "substrate": "GaAs", "face": "110", "method": "VASP. Each layer is strained to the substrate's lattice and relaxed in r²SCAN+rVV10. Its band edges are HSE06's, plus the shift that spin–orbit coupling gives the valence edge in r²SCAN. A superlattice of the two, relaxed in r²SCAN, lines them up. An alloy's conduction edge is the centre of its lowest unfolded valley. Its valence edge comes from the centre of its cell's three top levels, split again by the standard three-band formula, with its parents' calculated splitting under this strain and the cell's own strength of spin–orbit coupling.", "check_against_measurements": {"summary": "Against 14 measured junctions between families, the barrier for holes missed by 0.38 eV on average and by up to 0.75. Ten have germanium or its tin alloy as one side, six of them from one laboratory, and all ten steps came out too large in size. Only two join a III–V to a II–VI, and both came out about 0.2 eV too small. The other two, with silicon and copper chloride, came out 0.6 eV too small, and silicon-rich layers were left out of these rules after that was seen. Ten were measured on (001), where the offset depends on the interface's make-up, and all were calculated on (110). Barriers for electrons missed by 0.34 on average, their changes were no better than predicting none, and the gaps weren't scored.", "properties": {"barrier for holes": {"bar": "missed, with values 0.38 eV off on average against a bar of 0.34, though its error in a change is 0.17 where predicting no change has 0.49", "least_change_taken_as_resolved": "0.65 eV"}}, "failed": {"barrier for electrons": "an error in a change of 0.34 eV, against a bar of 0.17 and 0.33 for predicting no change"}}, "limits": "The atoms are at rest and the interfaces abrupt. Each layer is taken as coherent and uniform, whether or not it could be grown so. This method's gaps are mostly too small, by up to about 0.3 eV in cubic III–V compounds, 0.5 in cubic II–VI ones and 0.9 in ZnO, so it can close a narrow gap that is really open. Real interfaces between families mix and dope each other, which is left out. Against the centre of the top levels in cells of 256 atoms, in r²SCAN without spin–orbit coupling, an alloy's valence edge was mostly within 0.04 eV, but up to 0.12 too low in alloys of very unlike anions, whose highest, partly localised level lay up to 0.18 above it. The small cell also mixes the valleys, so the conduction edge can lie 0.3 eV above the cell's lowest level, and is then uncertain by about 0.1.", "definition": "A barrier is the step in energy that a carrier meets in passing from the first layer into the second, as the mean of the superlattice's two interfaces. For electrons it is the second layer's conduction edge less the first's, and for holes the first layer's valence edge less the second's.", "barriers_eV": {"HSE06": {"electrons": 0.009, "holes": 1.921}, "HSE06 with spin–orbit coupling": {"electrons": 0.009, "holes": 2.008}}, "alignment_as_calculated": "of type I, with both carriers in the first layer, though its smaller barrier is near enough to zero for the method's error to change the type", "first_layer": {"material": "GaAs", "cell": "four atoms", "unstrained_a_by_Vegards_law_A": 5.651, "mean_strain_in_plane_percent": 0.0, "strain_along_growth_axis_percent": -0.0, "mean_tensile_stress_in_plane_GPa": -0.0, "mean_bond_lengths_A": {"Ga–As": 2.447}, "band_gap_eV": {"HSE06": 1.412, "HSE06 with spin–orbit coupling": 1.304}, "HSE06_valleys_above_conduction_edge_eV": {"Γ": [-0.0], "L": [0.35, 0.35, 0.35, 0.35], "Δ": [0.62, 0.62, 0.62], "X": [0.65, 0.65, 0.65]}, "r2SCAN_splitting_of_top_two_valence_bands_eV": 0.0, "structure_before_relaxing": {"cell_A": [[3.996, 0.0, 0.0], [0.0, 5.651, 0.0], [0.0, 0.0, 3.996]], "symbols": ["Ga", "As", "Ga", "As"], "positions_A": [[0.0, 0.0, 0.999], [0.0, 1.413, 2.997], [1.998, 2.826, 2.997], [1.998, 4.238, 0.999]]}, "structure_after_relaxing": {"cell_A": [[3.996, 0.0, 0.0], [0.0, 5.651, 0.0], [0.0, 0.0, 3.996]], "symbols": ["Ga", "As", "Ga", "As"], "positions_A": [[0.0, 0.0, 0.999], [0.0, 1.413, 2.997], [1.998, 2.826, 2.997], [1.998, 4.238, 0.999]]}}, "second_layer": {"material": "Hg0.125Zn0.125Mg0.75S", "cell": "one special quasirandom structure of 32 atoms", "unstrained_a_by_Vegards_law_A": 5.645, "mean_strain_in_plane_percent": 0.11, "strain_along_growth_axis_percent": -0.21, "mean_tensile_stress_in_plane_GPa": 0.1, "mean_bond_lengths_A": {"Hg–S": 2.55, "Mg–S": 2.443, "Zn–S": 2.358}, "band_gap_eV": {"HSE06": 3.342, "HSE06 with spin–orbit coupling": 3.322}, "HSE06_valleys_above_conduction_edge_eV": {"Γ": [0.0], "X": [1.14, 1.15, 1.13], "Δ": [1.31, 1.31, 1.29], "L": [1.85, 1.86, 1.9, 1.91]}, "splitting_of_top_two_valence_bands_from_its_parents_under_this_strain_eV": 0.006, "small_cells_own_highest_level_above_the_valence_edge_eV": 0.07, "structure_before_relaxing": {"cell_A": [[7.992, 0.0, 0.0], [0.0, 11.302, 0.0], [0.0, 0.0, 7.978]], "symbols": ["Zn", "S", "Mg", "S", "Mg", "S", "Mg", "S", "Mg", "S", "Mg", "S", "Mg", "S", "Mg", "S", "Hg", "S", "Mg", "S", "Mg", "S", "Hg", "S", "Mg", "S", "Mg", "S", "Mg", "S", "Zn", "S"], "positions_A": [[0.0, 0.0, 0.997], [0.0, 1.413, 2.992], [1.998, 2.826, 2.992], [1.998, 4.238, 0.997], [0.0, 0.0, 4.986], [0.0, 1.413, 6.981], [1.998, 2.826, 6.981], [1.998, 4.238, 4.986], [0.0, 5.651, 0.997], [0.0, 7.064, 2.992], [1.998, 8.476, 2.992], [1.998, 9.889, 0.997], [0.0, 5.651, 4.986], [0.0, 7.064, 6.981], [1.998, 8.476, 6.981], [1.998, 9.889, 4.986], [3.996, 0.0, 0.997], [3.996, 1.413, 2.992], [5.994, 2.826, 2.992], [5.994, 4.238, 0.997], [3.996, 0.0, 4.986], [3.996, 1.413, 6.981], [5.994, 2.826, 6.981], [5.994, 4.238, 4.986], [3.996, 5.651, 0.997], [3.996, 7.064, 2.992], [5.994, 8.476, 2.992], [5.994, 9.889, 0.997], [3.996, 5.651, 4.986], [3.996, 7.064, 6.981], [5.994, 8.476, 6.981], [5.994, 9.889, 4.986]]}, "structure_after_relaxing": {"cell_A": [[7.992, 0.0, 0.0], [0.0, 11.302, 0.0], [0.0, 0.0, 7.966]], "symbols": ["Zn", "S", "Mg", "S", "Mg", "S", "Mg", "S", "Mg", "S", "Mg", "S", "Mg", "S", "Mg", "S", "Hg", "S", "Mg", "S", "Mg", "S", "Hg", "S", "Mg", "S", "Mg", "S", "Mg", "S", "Zn", "S"], "positions_A": [[-0.009, -0.032, 1.006], [-0.018, 1.343, 2.929], [1.96, 2.818, 2.987], [1.997, 4.27, 1.005], [-0.003, -0.031, 4.977], [0.073, 1.292, 7.038], [1.953, 2.848, 6.997], [1.986, 4.254, 4.994], [0.001, 5.684, 0.971], [0.003, 7.068, 2.978], [1.981, 8.472, 2.987], [1.861, 9.862, 0.998], [0.006, 5.686, 4.972], [-0.037, 7.115, 6.953], [1.996, 8.504, 6.945], [2.002, 9.889, 4.957], [4.013, -0.065, 1.016], [3.984, 1.454, 3.076], [5.996, 2.797, 2.959], [5.994, 4.31, 1.059], [4.015, -0.053, 4.988], [3.912, 1.416, 6.91], [6.028, 2.821, 6.954], [6.006, 4.305, 4.878], [3.996, 5.692, 0.985], [3.984, 7.088, 2.991], [5.999, 8.459, 3.005], [6.127, 9.819, 0.949], [3.996, 5.68, 5.004], [4.062, 7.152, 6.98], [6.029, 8.478, 6.969], [6.007, 9.836, 5.04]]}}, "superlattice_before_relaxing": {"cell_A": [[7.992, 0.0, 0.0], [0.0, 11.302, 0.0], [0.0, 0.0, 31.916]], "symbols": ["Ga", "As", "Ga", "As", "Ga", "As", "Ga", "As", "Ga", "As", "Ga", "As", "Ga", "As", "Ga", "As", "Ga", "As", "Ga", "As", "Ga", "As", "Ga", "As", "Ga", "As", "Ga", "As", "Ga", "As", "Ga", "As", "Ga", "As", "Ga", "As", "Ga", "As", "Ga", "As", "Ga", "As", "Ga", "As", "Ga", "As", "Ga", "As", "Ga", "As", "Ga", "As", "Ga", "As", "Ga", "As", "Ga", "As", "Ga", "As", "Ga", "As", "Ga", "As", "Zn", "S", "Mg", "S", "Mg", "S", "Mg", "S", "Mg", "S", "Mg", "S", "Mg", "S", "Mg", "S", "Hg", "S", "Mg", "S", "Mg", "S", "Hg", "S", "Mg", "S", "Mg", "S", "Mg", "S", "Zn", "S", "Zn", "S", "Mg", "S", "Mg", "S", "Mg", "S", "Mg", "S", "Mg", "S", "Mg", "S", "Mg", "S", "Hg", "S", "Mg", "S", "Mg", "S", "Hg", "S", "Mg", "S", "Mg", "S", "Mg", "S", "Zn", "S"], "positions_A": [[0.0, 0.0, 0.999], [0.0, 1.413, 2.997], [1.998, 2.826, 2.997], [1.998, 4.238, 0.999], [0.0, 0.0, 4.995], [0.0, 1.413, 6.993], [1.998, 2.826, 6.993], [1.998, 4.238, 4.995], [0.0, 0.0, 8.991], [0.0, 1.413, 10.989], [1.998, 2.826, 10.989], [1.998, 4.238, 8.991], [0.0, 0.0, 12.987], [0.0, 1.413, 14.984], [1.998, 2.826, 14.984], [1.998, 4.238, 12.987], [0.0, 5.651, 0.999], [0.0, 7.064, 2.997], [1.998, 8.476, 2.997], [1.998, 9.889, 0.999], [0.0, 5.651, 4.995], [0.0, 7.064, 6.993], [1.998, 8.476, 6.993], [1.998, 9.889, 4.995], [0.0, 5.651, 8.991], [0.0, 7.064, 10.989], [1.998, 8.476, 10.989], [1.998, 9.889, 8.991], [0.0, 5.651, 12.987], [0.0, 7.064, 14.984], [1.998, 8.476, 14.984], [1.998, 9.889, 12.987], [3.996, 0.0, 0.999], [3.996, 1.413, 2.997], [5.994, 2.826, 2.997], [5.994, 4.238, 0.999], [3.996, 0.0, 4.995], [3.996, 1.413, 6.993], [5.994, 2.826, 6.993], [5.994, 4.238, 4.995], [3.996, 0.0, 8.991], [3.996, 1.413, 10.989], [5.994, 2.826, 10.989], [5.994, 4.238, 8.991], [3.996, 0.0, 12.987], [3.996, 1.413, 14.984], [5.994, 2.826, 14.984], [5.994, 4.238, 12.987], [3.996, 5.651, 0.999], [3.996, 7.064, 2.997], [5.994, 8.476, 2.997], [5.994, 9.889, 0.999], [3.996, 5.651, 4.995], [3.996, 7.064, 6.993], [5.994, 8.476, 6.993], [5.994, 9.889, 4.995], [3.996, 5.651, 8.991], [3.996, 7.064, 10.989], [5.994, 8.476, 10.989], [5.994, 9.889, 8.991], [3.996, 5.651, 12.987], [3.996, 7.064, 14.984], [5.994, 8.476, 14.984], [5.994, 9.889, 12.987], [7.983, 11.27, 16.99], [7.973, 1.343, 18.913], [1.96, 2.818, 18.971], [1.997, 4.27, 16.988], [7.989, 11.271, 20.961], [0.073, 1.292, 23.021], [1.953, 2.848, 22.981], [1.986, 4.254, 20.978], [0.001, 5.684, 16.954], [0.003, 7.068, 18.962], [1.981, 8.472, 18.971], [1.861, 9.862, 16.981], [0.006, 5.686, 20.955], [7.955, 7.115, 22.936], [1.996, 8.504, 22.928], [2.002, 9.889, 20.94], [4.013, 11.237, 17.0], [3.984, 1.454, 19.059], [5.996, 2.797, 18.943], [5.994, 4.31, 17.043], [4.015, 11.249, 20.972], [3.912, 1.416, 22.893], [6.028, 2.821, 22.938], [6.006, 4.305, 20.862], [3.996, 5.692, 16.969], [3.984, 7.088, 18.975], [5.999, 8.459, 18.989], [6.127, 9.819, 16.932], [3.996, 5.68, 20.987], [4.062, 7.152, 22.963], [6.029, 8.478, 22.952], [6.007, 9.836, 21.023], [7.983, 11.27, 24.956], [7.973, 1.343, 26.879], [1.96, 2.818, 26.937], [1.997, 4.27, 24.954], [7.989, 11.271, 28.927], [0.073, 1.292, 30.987], [1.953, 2.848, 30.947], [1.986, 4.254, 28.944], [0.001, 5.684, 24.92], [0.003, 7.068, 26.928], [1.981, 8.472, 26.937], [1.861, 9.862, 24.947], [0.006, 5.686, 28.921], [7.955, 7.115, 30.902], [1.996, 8.504, 30.894], [2.002, 9.889, 28.906], [4.013, 11.237, 24.966], [3.984, 1.454, 27.025], [5.996, 2.797, 26.909], [5.994, 4.31, 25.009], [4.015, 11.249, 28.938], [3.912, 1.416, 30.859], [6.028, 2.821, 30.904], [6.006, 4.305, 28.828], [3.996, 5.692, 24.935], [3.984, 7.088, 26.941], [5.999, 8.459, 26.955], [6.127, 9.819, 24.898], [3.996, 5.68, 28.953], [4.062, 7.152, 30.929], [6.029, 8.478, 30.919], [6.007, 9.836, 28.989]]}, "superlattice_after_relaxing": {"cell_A": [[7.992, 0.0, 0.0], [0.0, 11.302, 0.0], [0.0, 0.0, 31.916]], "symbols": ["Ga", "As", "Ga", "As", "Ga", "As", "Ga", "As", "Ga", "As", "Ga", "As", "Ga", "As", "Ga", "As", "Ga", "As", "Ga", "As", "Ga", "As", "Ga", "As", "Ga", "As", "Ga", "As", "Ga", "As", "Ga", "As", "Ga", "As", "Ga", "As", "Ga", "As", "Ga", "As", "Ga", "As", "Ga", "As", "Ga", "As", "Ga", "As", "Ga", "As", "Ga", "As", "Ga", "As", "Ga", "As", "Ga", "As", "Ga", "As", "Ga", "As", "Ga", "As", "Zn", "S", "Mg", "S", "Mg", "S", "Mg", "S", "Mg", "S", "Mg", "S", "Mg", "S", "Mg", "S", "Hg", "S", "Mg", "S", "Mg", "S", "Hg", "S", "Mg", "S", "Mg", "S", "Mg", "S", "Zn", "S", "Zn", "S", "Mg", "S", "Mg", "S", "Mg", "S", "Mg", "S", "Mg", "S", "Mg", "S", "Mg", "S", "Hg", "S", "Mg", "S", "Mg", "S", "Hg", "S", "Mg", "S", "Mg", "S", "Mg", "S", "Zn", "S"], "positions_A": [[0.005, 0.036, 1.009], [0.004, 1.56, 2.945], [1.997, 3.005, 2.968], [1.995, 4.351, 0.935], [-0.0, 0.163, 4.969], [-0.002, 1.562, 6.986], [1.996, 2.975, 7.002], [1.997, 4.378, 4.997], [0.0, 0.15, 8.99], [0.0, 1.567, 10.991], [1.999, 2.981, 11.007], [1.998, 4.39, 9.001], [0.001, 0.157, 12.991], [-0.001, 1.458, 15.053], [1.946, 2.912, 14.942], [1.99, 4.411, 13.007], [0.039, 5.783, 1.053], [0.009, 7.242, 3.005], [1.997, 8.667, 3.024], [1.998, 9.958, 0.982], [0.003, 5.796, 4.983], [0.0, 7.214, 6.98], [1.998, 8.628, 7.008], [1.998, 10.056, 5.024], [0.001, 5.806, 8.98], [0.002, 7.223, 10.968], [2.002, 8.628, 11.006], [2.0, 10.04, 9.005], [0.002, 5.842, 12.977], [0.004, 7.151, 15.008], [1.983, 8.557, 14.952], [1.995, 10.043, 13.006], [3.988, 0.04, 1.027], [3.99, 1.563, 2.954], [5.994, 2.961, 3.047], [5.993, 4.458, 1.134], [3.996, 0.162, 4.967], [3.998, 1.568, 6.97], [5.996, 2.977, 7.021], [5.995, 4.385, 5.03], [3.996, 0.15, 8.958], [3.997, 1.565, 10.949], [5.994, 2.981, 11.01], [5.995, 4.393, 9.012], [3.997, 0.137, 12.926], [3.998, 1.614, 14.853], [6.048, 2.916, 14.931], [6.005, 4.414, 13.001], [3.954, 5.782, 1.043], [3.986, 7.24, 3.001], [5.994, 8.643, 2.987], [5.99, 9.949, 0.937], [3.993, 5.797, 4.985], [3.996, 7.214, 6.987], [5.994, 8.631, 6.993], [5.993, 10.048, 4.992], [3.996, 5.804, 8.992], [3.996, 7.208, 10.995], [5.991, 8.627, 11.006], [5.993, 10.038, 8.999], [3.997, 5.838, 13.029], [3.997, 7.191, 15.048], [6.014, 8.554, 14.967], [5.999, 10.04, 13.014], [7.995, 11.231, 16.966], [7.996, 1.194, 18.971], [1.988, 2.629, 19.003], [1.999, 4.093, 16.992], [7.992, 11.085, 20.984], [0.079, 1.148, 23.008], [1.974, 2.692, 22.958], [1.989, 4.114, 20.962], [0.005, 5.535, 17.018], [0.011, 6.929, 18.993], [1.993, 8.337, 18.919], [1.894, 9.802, 16.949], [0.007, 5.537, 20.984], [7.946, 6.946, 22.967], [1.986, 8.324, 22.931], [2.0, 9.702, 20.928], [4.009, 11.353, 16.83], [4.003, 1.294, 19.114], [6.014, 2.615, 18.947], [5.998, 4.103, 16.966], [4.006, 11.074, 20.996], [3.918, 1.25, 22.909], [6.027, 2.676, 22.904], [6.005, 4.169, 20.823], [3.996, 5.531, 17.025], [3.995, 6.947, 18.993], [6.009, 8.328, 18.974], [6.109, 9.788, 16.982], [3.993, 5.538, 20.992], [4.053, 6.983, 22.975], [6.02, 8.309, 22.945], [6.002, 9.668, 21.022], [7.975, 11.118, 24.936], [7.98, 1.18, 26.865], [1.961, 2.66, 26.895], [1.993, 4.117, 24.931], [7.972, 11.1, 28.9], [0.035, 1.235, 30.895], [1.994, 2.696, 30.856], [1.985, 4.111, 28.881], [-0.004, 5.53, 24.962], [0.006, 6.908, 26.972], [1.976, 8.321, 26.921], [1.853, 9.701, 24.933], [-0.018, 5.505, 28.957], [7.921, 7.0, 30.944], [1.997, 8.355, 30.884], [1.993, 9.73, 28.893], [4.002, 11.085, 24.999], [3.982, 1.299, 27.063], [6.007, 2.629, 26.895], [5.991, 4.146, 24.998], [4.008, 11.091, 28.969], [3.957, 1.246, 30.936], [5.997, 2.893, 31.078], [5.995, 4.134, 28.799], [3.994, 5.532, 24.95], [3.982, 6.946, 26.94], [6.007, 8.301, 26.922], [6.12, 9.664, 24.883], [4.003, 5.506, 28.917], [4.06, 6.991, 30.926], [5.99, 8.424, 30.951], [5.992, 9.674, 28.945]]}, "run_times": ["r²SCAN+rVV10 relaxation of a strained layer in VASP, 2 runs (4 to 32 atoms): 31 to 4,294 s each on 16 vCPUs (AMD EPYC).", "r²SCAN and HSE06 levels of a strained layer in VASP, 2 runs (4 to 32 atoms): 118 to 1,409 s each on 16 vCPUs (AMD EPYC).", "r²SCAN levels of a strained layer, without and with spin–orbit coupling, in VASP, 2 runs (4 to 32 atoms): 30 to 509 s each on 16 vCPUs (AMD EPYC, Intel Xeon).", "r²SCAN relaxation of the superlattice in VASP (128 atoms): 3,691 s on 60 vCPUs (AMD EPYC)."]}